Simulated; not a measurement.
{"formula": "CrW2Se2S4", "space_group": "R3m", "property": "effective masses", "method": {"name": "r²SCAN+rVV10 without spin–orbit coupling or phonons, as the bare bands' conductivity masses, averaged over each edge's carriers at 300 K", "program": "The DFT code and BoltzTraP2 26.3.1", "known_error": "We have no test on magnets, whose masses depend strongly on the functional."}, "notes": ["A carrier's mass is the harmonic mean over directions.", "The distance to the next band is the least at one k-point, among the states within 0.1 eV of the edge.", "The masses are averaged over magnetic domains.", "The moments are held in their order, which a real crystal may have lost at 300 K. Another order, even of nearly the same energy, can halve or double a heavy mass.", "Values are capped at 50 mₑ. A heavier mass is only rough, and the interpolation's noise can make it far too light.", "The magnetic cell is 4 times as large as the crystal's primitive cell. That folds the bands, so the next band can be the same one, brought from another wavevector.", "The remaining notes are on the crystal's structure and ground state.", "r²SCAN+rVV10 can choose the wrong magnetic order, or give one to a crystal that really has none."], "caution": "Some of these results are doubtful; see the notes after them.", "values": {"electron_mass_mₑ": 1.6, "electron_masses_by_direction_mₑ": {"in the ab plane": 1.1, "along c": "over 50"}, "electron_density_of_states_mass_mₑ": 3.7, "effective_density_of_conduction_states_at_300_K_per_cm3": 1.8e+20, "distance_to_the_next_conduction_band_of_its_spin_eV": 0.0, "hole_mass_mₑ": 0.85, "hole_masses_by_direction_mₑ": {"in the ab plane": 0.73, "along c": 1.2}, "hole_density_of_states_mass_mₑ": 0.79, "effective_density_of_valence_states_at_300_K_per_cm3": 1.8e+19, "distance_to_the_next_valence_band_of_its_spin_eV": 0.3}, "structure": {"cell": {"a": 3.199, "c": 56.987}, "sites": [["Cr", "3a", 0, 0, 0], ["W", "3a", 0, 0, 0.2213], ["W", "3a", 0, 0, 0.4454], ["Se", "3a", 0, 0, 0.3053], ["Se", "3a", 0, 0, 0.3614], ["S", "3a", 0, 0, 0.0848], ["S", "3a", 0, 0, 0.1393], ["S", "3a", 0, 0, 0.5273], ["S", "3a", 0, 0, 0.5818]], "relaxed_in": "r²SCAN+rVV10", "starting_structure": "a calculated one from the Alexandria database"}, "ground_state": {"method": "r²SCAN+rVV10", "program": "dft", "energy_above_hull_meV_per_atom": 59, "magnetic_order": "antiferromagnetic"}, "notes_on_the_results": {"notes": ["Electrons: 1.09 mₑ in the ab plane and over 210 along c, with a harmonic mean of 1.63. Their density-of-states mass, with all bands and valleys, is 3.74 mₑ. At the edge's own wavevector, the next band of its spin lies 0.22 eV higher. Among the states within 0.1 eV of the edge, that vertical distance falls to zero.", "The real crystal may be a metal, without these band edges.", "A check of the slopes at some points suggests that the interpolation makes the electrons about 7% too light.", "The remaining notes are on the crystal's structure and ground state.", "The crystal's relaxation began in space group P3m1 with 9 atoms in the primitive cell, and didn't keep that symmetry.", "Calculated moments can open a gap as narrow as this crystal's in one that is really a metal, as r²SCAN's do in TaSe₂, though a real gap may also be wider."]}, "run_times": {"this_property": ["r²SCAN+rVV10 single point with band energies, 9 runs (36 atoms, 60 k-points, spin-polarised): from 60 s (bands at 1 k-point) to 6.3 min (bands at 257 k-points) on 16 vCPUs (AMD EPYC), summing to 38 min.", "BoltzTraP2, band interpolation and Boltzmann transport (36 atoms, 10 bands, 691 irreducible k-points): 11 s on 4 vCPUs (AMD EPYC).", "Together these used 10 vCPU-hours."]}}